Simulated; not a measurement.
{"film": "amorphous InGaZnO₄ (cooled at 270 K/ps)", "defect": "one added H", "method": "Plane-wave PAW DFT in VASP 6.6.1, with the potentials In_d, Ga_d_GW, Zn, O and H, at 450 eV, in a periodic amorphous cell of about 72 metal atoms, made self-consistent at the one k-point (¼, ¼, ¼). Each run begins with a rough one in PBEsol, which in a charged cell gives a BRMIX warning, as it starts from neutral atoms. Every run is a single point at a structure that r²SCAN relaxed in our DFT code, in a cell that a learned potential had quenched. A defect's structure is a minimum from a search about one site. It needn't be the lowest there, nor its charge the stable one. The cell has one defect for about 100 O, and a uniform background cancels any charge. Its O are matched to the perfect film's by the least movement, which also names any vacant site, and a distance from the defect is from the nearest of that site and its H. r²SCAN and LAK are meta-GGAs, and HSE06 is a screened hybrid. A shift is a core electron's binding energy, as XPS sees it, less its element's mean in the perfect cell. An initial-state shift has no hole, and is that of the depth of r²SCAN's 1s level, for the metals too. A shift with the hole comes from the cost in total energy of taking an electron from one atom's O 1s, In 3d, Ga 2p or Zn 2p shell and out of the cell, while the valence electrons relax, without spin, and the atoms and the other core electrons are held. That cost less the 1s level's depth is set against its mean over eight O, or two atoms of that metal, drawn at random from the perfect cell, and the difference is added to the initial-state shift. A defect's cell is aligned with the perfect one on the levels of the half of the atoms that lie furthest from the defect. The atoms described are any hydroxyl's O, the nearest metal to any H on metal and, where electrons are trapped, the nearby metal or pair of metals whose spheres gain most s electrons in r²SCAN. Beside an H, those must also match the metals that hold the electrons in our DFT code. If that leaves no O or no metal, the most changed one is added, which is that within 4 Å whose 1s level the defect moves most, up or down. In, Ga and Zn count as bonded to O within 2.65, 2.35 and 2.5 Å, and to H within 2.45, 2.2 and 2.25, and H to O within 1.3.", "film's_making": "The film is modelled by 8 cubic, periodic and stoichiometric cells of 168 atoms, with no surface and no hydrogen of their own. A learned potential cooled each from a melt, at 270 K/ps from 1,900 to 700 K, at no pressure. r²SCAN relaxed the cells to zero pressure, though a cube keeps a shear stress of about 1 GPa, and aged them: it put a vacancy (neutral, and +2) or a proton at each O, or a hydride beside each metal atom, relaxed, undid that and relaxed again, and kept any form that was over 0.04 eV lower with no O–O or metal–metal bond. A wider search can still find lower ones. A sputtered or ALD film isn't made so, and its structure may differ.", "known_errors": "An initial-state shift can have the wrong sign beside a defect: in our first 450 or so defects, r²SCAN's hole added 0.4 to 1.0 eV at a hydroxyl, and took 0.3 to 1.0 eV from a metal with trapped electrons, 0.2 ± 0.1 from a hydride's metal and 0.1 ± 0.2 from an O beside a vacancy. Beside a charged defect that was alone, with no free carriers, the shifts would be roughly 0.2 eV higher for each positive charge and lower for each negative one, which can be 100% of them, and that isn't added. The few drawn atoms leave the zero of the shifts with a hole unsure by about 0.04 eV, or 8% of a shift of 0.5 eV. In five defects' cells, a cutoff of 600 eV or four k-points moved r²SCAN's shifts by at most 0.01 eV, or 2% of their mean size. Between gases, such shifts were within about 5% of those of PySCF with all electrons, though each metal had only two or three gases. No larger cell was tried, and no second code has repeated a film.", "lab_check": "Against hydroxyls' measured O 1s shifts in eight crystalline hydroxides and oxyhydroxides, r²SCAN's were 14% (0.16 eV) off on average, mostly too small, which passes our bar of 25%. LAK's and HSE06's were 12% off. In amorphous InGaZnO₄, ZnGa₂O₄ and ZnAl₂O₄, seven separations of O 1s from a metal's line, less the same in that metal's own oxide, were 92% (0.23 eV) off in r²SCAN, which misses that bar, though the sources themselves scatter by 0.1 to 0.3 eV. The shifts of metal–metal bonds in GaSe and InSe had the right sign and were 33% too small, but are too few for a test. No shift at a vacancy or a hydride was checked.", "series": "XPS shifts: added H atoms in amorphous InGaZnO₄ (cooled at 270 K/ps)", "cell": {"name": "cell 1, site 146", "atoms_with_no_defect": "In24 Ga24 Zn24 O96", "side_Å": 13.06, "film's_density_g/cm³": 5.75}, "charge": "−1", "hydrogen_is": "H on metal", "atoms_within_4_Å_of_the_defect_or_described_below,_by_their_numbers_in_this_cell,_xyz_in_Å": "H 168: 0.00 0.00 0.00; Ga 38: 0.05 1.54 0.31; Ga 34: -0.31 -0.79 -1.85; O 94: -1.16 -1.97 -0.68; O 92: 0.38 0.75 -2.46; In 0: -0.93 -2.02 1.39; O 157: 1.31 1.84 1.63; O 125: -1.44 2.18 1.22; O 153: 0.51 2.92 -0.86; O 143: -2.27 -0.55 2.05; O 159: 1.34 -1.72 -2.28; O 111: 1.10 -2.98 0.69; O 155: 0.30 -1.40 2.98; Zn 54: 1.98 -2.03 2.10; Zn 50: 2.22 0.04 -2.76; Zn 65: 2.33 -2.65 -0.81; O 137: -1.75 -1.22 -3.00; Zn 48: 0.08 2.63 -2.76; Zn 63: -0.05 2.84 2.59; O 146: 3.20 -0.49 2.10; Zn 70: 2.60 2.57 -1.34; O 101: 3.48 0.91 -1.57", "about_this_form": ["This form came from a search for H on metal, which usually isn't the lowest at this charge: in r²SCAN a hydroxyl beside a metal–metal bond is often lower."], "atoms": [{"line": "O 1s of atom 92", "is": "the most changed O within 4 Å", "neighbours_(and_how_many_O_each_metal_has)": "Ga at 1.79 Å (4 O), Zn at 1.93 Å (4 O), Zn at 1.99 Å (4 O)", "from_the_defect_Å": 2.6, "in_the_perfect_film": "Ga at 1.78 Å (4 O), Ga at 1.85 Å (4 O), Zn at 2.09 Å (4 O)", "moved_from_there_Å": 0.99, "initial-state_shift_in_r²SCAN_eV": -0.69, "of_which_the_change_from_the_perfect_film_eV": -1.12, "shift_with_the_hole_eV": {"r²SCAN": -0.6, "LAK": -0.63, "HSE06": -0.65}}, {"line": "Ga 2p of atom 38", "is": "the nearest metal to an H on metal", "neighbours": "O at 1.85, 1.86 and 1.87 Å; H at 1.57 Å; nearest metal Zn at 2.63 Å", "from_the_defect_Å": 1.57, "in_the_perfect_film": "O at 1.83, 1.85, 1.85 and 1.85 Å; nearest metal Zn at 2.60 Å", "moved_from_there_Å": 0.46, "initial-state_shift_in_r²SCAN_eV": -0.08, "of_which_the_change_from_the_perfect_film_eV": 0.17, "shift_with_the_hole_eV": {"r²SCAN": -0.25, "LAK": -0.26, "HSE06": -0.3}}], "other_atoms_within_4_Å": {"columns": "the atom (and its neighbours), its distance from the defect in Å, its initial-state shift in r²SCAN, and the change in that from the perfect film, in eV", "rows": ["Ga 34 (4 O and 1 H, was 4 O) 2.03 0.12 -0.03", "O 94 (In2Ga) 2.39 -0.16 -0.06", "In 0 (5 O) 2.63 -0.21 0.04", "O 157 (GaZn2) 2.78 -0.79 -0.26", "O 125 (InGaZn) 2.88 -0.50 -0.06", "O 153 (InGaZn2, was InGaZn) 3.09 0.09 0.42", "O 143 (InGaZn) 3.11 -0.14 0.11", "O 159 (InGaZn2) 3.15 0.22 -0.37", "O 111 (In2Zn2) 3.25 -0.06 -0.04", "O 155 (InGaZn) 3.31 -0.41 -0.01", "Zn 54 (4 O) 3.53 -0.04 0.02", "Zn 50 (4 O) 3.54 -0.29 -0.46", "Zn 65 (4 O) 3.61 -0.44 -0.11", "O 137 (InGa2Zn) 3.69 0.10 -0.12", "Zn 48 (4 O) 3.81 -0.19 -0.32", "Zn 63 (4 O) 3.85 -0.34 -0.08", "O 146 (InGaZn2) 3.86 0.03 -0.02", "Zn 70 (4 O, was 3 O) 3.89 0.11 -0.54", "O 101 (GaZn2) 3.92 -0.23 -0.15"]}, "initial-state_shifts_in_r²SCAN_of_the_cell's_96_O": {"mean_change_from_the_perfect_film_of_the_12_within_4_Å_eV": -0.14, "greatest_eV": {"here": 0.87, "at_the_same_sites_in_the_perfect_film": 0.82}, "number_over_+0.8_eV": {"here": 1, "at_the_same_sites_in_the_perfect_film": 1}}, "rough_addition_to_the_shifts_beside_the_defect_if_it_were_alone,_with_no_background_or_free_carriers,_as_a_point_charge_in_the_film's_calculated_static_permittivity_eV": -0.21, "mean_seconds_for_one_hole_on_16_vCPUs,_with_the_last_two_starting_from_r²SCAN's_orbitals": {"the start in PBEsol": 255, "r²SCAN": 427, "LAK": 500, "HSE06": 2718}, "run_times": ["r²SCAN ground state, with core levels and field gradients, in VASP, 2 runs (168 to 169 atoms): 616 to 793 s each on 16 vCPUs (AMD EPYC, Intel Xeon).", "single points with a core hole in r²SCAN, then LAK, then HSE06, in VASP, 2 runs (169 atoms): 3,676 to 4,126 s each on 16 vCPUs (AMD EPYC, Intel Xeon).", "LAK ground state, with core levels and field gradients, in VASP (169 atoms): 1,210 s on 16 vCPUs (AMD EPYC).", "HSE06 ground state, with core levels and field gradients, in VASP (169 atoms): 4,127 s on 16 vCPUs (AMD EPYC)."]}